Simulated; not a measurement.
{"formula": "C11H8O3", "space_group": "P-1", "property": "band gap", "method": {"name": "HSE06, without phonons or spin–orbit coupling, but for the values that name the coupling", "program": "dft", "known_error": ""}, "notes": ["HSE06's band edges were sought on its k-mesh, at points where the ground state's bands lie at or near their edges, and where its own levels pointed to a narrower gap. So a place that symmetry doesn't fix is usually taken from those bands, and is only rough.", "Coordinates of k are in the reciprocal axes of the conventional cell."], "values": {"band_gap_eV": 3.75, "gap_type": "indirect", "valence_top_at": "zone-boundary point k = (0.5, 0, 0)", "conduction_bottom_at": "near k = (0.26, 0.43, 0.05)", "least_direct_gap_eV": 3.8, "least_direct_gap_at": "zone-boundary point k = (0.5, 0.5, 0)", "band_gap_with_spin_orbit_eV": 3.75}, "structure": {"cell": {"a": 6.612, "b": 6.738, "c": 10.07, "alpha": 72.6, "beta": 85.02, "gamma": 68.63}, "sites": [["C", "2i", 0.0205, 0.1905, 0.3445], ["C", "2i", 0.0656, 0.7439, 0.9341], ["C", "2i", 0.0733, 0.2989, 0.6844], ["C", "2i", 0.0872, 0.2664, 0.8342], ["C", "2i", 0.1048, 0.7159, 0.0811], ["C", "2i", 0.1445, 0.2039, 0.1141], ["C", "2i", 0.1903, 0.1672, 0.253], ["C", "2i", 0.1946, 0.7518, 0.6998], ["C", "2i", 0.234, 0.7217, 0.8389], ["C", "2i", 0.2825, 0.2246, 0.8919], ["C", "2i", 0.3756, 0.724, 0.5989], ["H", "2i", 0.055, 0.17, 0.452], ["H", "2i", 0.093, 0.6511, 0.357], ["H", "2i", 0.3559, 0.1242, 0.287], ["H", "2i", 0.4028, 0.8811, 0.5528], ["H", "2i", 0.3976, 0.6754, 0.8781], ["H", "2i", 0.339, 0.6731, 0.5135], ["H", "2i", 0.4284, 0.2174, 0.8327], ["H", "2i", 0.473, 0.3996, 0.3496], ["O", "2i", 0.2292, 0.2744, 0.6085], ["O", "2i", 0.285, 0.6822, 0.1273], ["O", "2i", 0.3165, 0.1901, 0.0259]], "relaxed_in": "r²SCAN+rVV10", "starting_structure": "a measured one from the Crystallography Open Database"}, "ground_state": {"method": "r²SCAN+rVV10", "program": "dft", "energy_above_hull_meV_per_atom": 250, "band_gap_eV": 2.77, "magnetic_order": "none"}, "notes_on_the_results": {"notes": ["Spin–orbit coupling doesn't change the gap in r²SCAN on this structure, and so is taken not to change HSE06's.", "The remaining notes are on the crystal's structure and ground state.", "Its volume ends 9% smaller than in the measured structure from which it began. The calculation leaves out thermal and zero-point expansion."]}, "run_times": {"this_property": ["HSE06 single point with band energies (44 atoms, 24 k-points, bands at 6 k-points): 49 s on 16 vCPUs (Intel Xeon).", "r²SCAN single point, 2 runs (44 atoms): 8 s (24 k-points) and 23 s (120 k-points) on 16 vCPUs (Intel Xeon).", "r²SCAN single point with band energies, 3 runs (44 atoms, 24 k-points): from 6 s (bands at 46 k-points) to 21 s (bands at 45 k-points) on 16 vCPUs, summing to 48 s.", "r²SCAN+SOC single point with band energies (44 atoms, 24 k-points, with a search for the band edges over many further k-points): 39 s on 16 vCPUs (Intel Xeon).", "Together these used 45 vCPU-minutes.", "Of these, the runs added for a study of the band edges with spin–orbit coupling (methods run: r²SCAN, r²SCAN+SOC) used 31 vCPU-minutes.", "A calculation may also rest on runs that weren't added for it."]}}